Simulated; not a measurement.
{"formula": "LaRhAuGe2", "space_group": "P4/nmm", "property": "Bader charges", "method": {"name": "r²SCAN, with Bader's analysis of the density", "program": "our DFT code", "known_error": "In our tests on over 100 crystals, our DFT code's and VASP's mean charges of an element differed by 0.01 e in the median, and by about 0.3 e at most, in perchlorates, where our DFT code's match a calculation with all the electrons."}, "notes": ["Sites are numbered by element in the order of the structure's list, and are given only where an element's atoms differ by 0.05 e or more.", "A Bader charge is not an oxidation state: in a salt it's usually smaller, and in an alloy it also counts how the atoms share the space.", "Our own script averages the atoms' charges, and gives any maximum of the density on a bond between two like atoms of a non-metal or metalloid to those atoms.", "Electrons between the atoms, as in an electride, count as an atom's unless the density has a maximum there.", "The values leave out spin–orbit coupling."], "structure": {"origin_choice": 2, "cell": {"a": 4.424, "c": 10.107}, "sites": [["La", "2c", 0.25, 0.25, 0.2552], ["Rh", "2c", 0.25, 0.25, 0.6116], ["Au", "2a", 0.75, 0.25, 0], ["Ge", "2b", 0.75, 0.25, 0.5], ["Ge", "2c", 0.25, 0.25, 0.8492]], "relaxed_in": "r²SCAN", "starting_structure": "a calculated one, made by putting other elements into a structure from the Materials Project or the Crystallography Open Database and relaxing it with the learned potential PET-OMat"}, "values": {"mean_charges_e": {"La": 1.62, "Rh": -0.92, "Au": -0.69, "Ge": -0.01}, "charges_of_unlike_sites_e": {"Ge1": 0.02, "Ge2": -0.04}, "mean_basin_volumes_Å3": {"La": 21.4, "Rh": 20.3, "Au": 22.5, "Ge": 17.3}}, "ground_state": {"method": "r²SCAN", "program": "our DFT code", "energy_above_hull_meV_per_atom": 0, "magnetic_order": "none"}, "run_times": {"this_property": ["Our DFT code, r²SCAN single point with Bader charges (10 atoms, 432 k-points): 30 s on 4 vCPUs (AMD EPYC)."]}}